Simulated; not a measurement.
{"formula": "CaLa2Cu4Si4", "space_group": "Immm", "property": "optical response and colour of a metal", "method": {"name": "r²SCAN", "program": "dft", "known_error": "In our tests on 21 metals, its reflectance near 633 nm missed the measured one by 4 percentage points in the median, but by 19 to 28 in copper, TiN and AuAl₂, and in an earlier test by 38 in VN."}, "notes": ["The spectrum is that of independent particles, without local fields or spin–orbit coupling. The free electrons' damping isn't calculated, but taken as 0.1 eV. The transitions between bands are smeared by 0.1 eV, and their lifetimes, which would smooth peaks and dips, are left out.", "A reflectance is a flat surface's at normal incidence, and the colour is that of its mirror reflection in daylight. They and ε are means over polarisations. The film is free-standing and has that mean ε, and the sunlight is AM1.5G. The sphere is far smaller than the wavelength, and a value for a range is a mean over photon energy.", "r²SCAN puts the filled d bands of Cu too high, so any transitions from them begin too low, in a true metal by some tenths of an eV. r²SCAN misplaces the f levels of La, so the transitions from or to them are unreliable.", "The lowest plasmon is taken as the first energy at which ε₁ rises through zero with an ε₂ under 2, or under 5 if that zero is sharp. The strongest peak of energy loss can lie far higher. Over 8 eV ε₁ often grazes zero, so the plasmon can be many eV wide, and another zero could have counted. Its energy hasn't been tested against measurement."], "values": {"unscreened_plasma_energy_of_free_electrons_eV": 3.2, "least_unscreened_plasma_energy_over_polarisations_eV": 2.26, "polarisation_of_plasmon_and_onset": "along a", "lowest_plasmon_eV": 14.32, "interband_onset_eV": null, "reflectance_percent": {"450 nm": 41, "550 nm": 42, "633 nm": 49, "650 nm": 51}, "permittivity_at_633_nm": {"ε1": -0.79, "ε2": 12}, "interband_ε2": {"0.5 eV": 41, "0.75 eV": 41, "1 eV": 28, "1.25 eV": 21, "1.5 eV": 20, "2 eV": 12, "3 eV": 11, "5 eV": 8.2}, "plasmonic_quality_−ε1/ε2_at_633_nm": 0.06, "colour_CIELAB": {"L*": 72, "a*": 4, "b*": 3, "C*": 5}, "sunlight_absorbed_by_an_opaque_piece_percent": 48, "daylight_through_a_10_nm_film_percent": 36, "width_of_hyperbolic_range_eV": 0.0, "absorption_of_a_small_sphere_in_water_um2_per_um3": {"400 to 700 nm": 18, "700 to 1350 nm": 6.4}, "mean_interband_ε2_from_800_to_2500_nm": 30}, "structure": {"cell": {"a": 4.144, "b": 4.237, "c": 23.854}, "sites": [["Ca", "2a", 0, 0, 0], ["La", "4j", 0.5, 0, 0.1512], ["Cu", "4i", 0, 0, 0.2497], ["Cu", "4j", 0.5, 0, 0.4038], ["Si", "4i", 0, 0, 0.4504], ["Si", "4j", 0.5, 0, 0.3027]], "relaxed_in": "r²SCAN", "starting_structure": "a calculated one from the Open Quantum Materials Database"}, "ground_state": {"method": "r²SCAN", "program": "dft", "energy_above_hull_meV_per_atom": 11, "magnetic_order": "none"}, "notes_on_the_results": {"notes": ["The free electrons' plasma energy is 3.20 eV (3.9 along a, 3.2 along b and 2.3 along c). The plasmon is given for light polarised along a, where the crystal conducts best. That polarisation's ε₁ first rises through zero at 1.46 eV, but with an ε₂ of 13 that is too damped to count as a plasmon. The lowest zero that is sharp, or has little loss, is the plasmon at 14.32 eV.", "For light polarised along a, the ε₂ of the transitions between bands is already over 1 at 0.3 eV, the lowest energy that is looked at, so no onset is given. A clear window, in which it stays under 1 just above the plasmon, is looked for only where the plasmon lies under 5 eV.", "At 633 nm, by axis, ε is −2.2 + 16i along a, 4.6 + 12i along b and −4.7 + 9.0i along c. Depending on the polarisation, it reflects 53% along a, 41% along b and 54% along c, a contrast of 13 points.", "The absorption of a small sphere of it in water has no strong, clear peak between 0.5 and 5 eV, but rises to 57 μm² per μm³ by 5 eV. The sphere's plasmon needs ε₁ near −3.5 and a small ε₂.", "From 0.3 eV, the lowest energy that is looked at, to 2.52 eV, ε₁ is negative for one polarisation and positive for another, and that is the widest of several such stretches. But to count as hyperbolic it has to be larger in size than ε₂ in both, and no such range is 0.05 eV wide. Within that stretch it comes nearest at 1.16 eV, where ε is −14 + 17i along a, 8.6 + 14i along b and −7.1 + 43i along c."]}, "run_times": {"this_property": ["r²SCAN single point with independent-particle optics (11 atoms, 288 k-points, 154 bands, k·p interpolation between the k-points): 2.9 min on 4 vCPUs (AMD EPYC)."]}}